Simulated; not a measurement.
{"formula": "Ag2AlTi2S6", "space_group": "C2/m", "property": "effective masses", "method": {"name": "r²SCAN without spin–orbit coupling or phonons, as the bare bands' conductivity masses, averaged over each edge's carriers at 300 K", "program": "The DFT code and BoltzTraP2 26.3.1", "known_error": "We have no test on magnets or on bands as narrow as its holes', whose masses depend strongly on the functional, and whose real carriers often hop as small polarons."}, "notes": ["A carrier's mass is the harmonic mean over directions.", "The distance to the next band is the least at one k-point, among the states within 0.1 eV of the edge.", "The moments are held in their order, which a real crystal may have lost at 300 K. Another order, even of nearly the same energy, can halve or double a heavy mass.", "The remaining notes are on the crystal's structure and ground state.", "r²SCAN can choose the wrong magnetic order, or give one to a crystal that really has none."], "caution": "Some of these results are doubtful; see the notes after them.", "structure": {"cell": {"a": 6.095, "b": 10.654, "c": 8.071, "beta": 124.49}, "sites": [["Ag", "4g", 0, 0.1433, 0], ["Al", "2c", 0, 0, 0.5], ["Ti", "4h", 0, 0.3502, 0.5], ["S", "4i", 0.4942, 0, 0.719], ["S", "8j", 0.009, 0.1645, 0.3049]], "relaxed_in": "r²SCAN", "starting_structure": "a calculated one from the Alexandria database"}, "values": {"electron_mass_mₑ": 1.2, "electron_masses_by_direction_mₑ": {"at 7° from a": 0.58, "at 7° from the normal to the ab plane": 1.9, "along b": 4.2}, "electron_density_of_states_mass_mₑ": 2.6, "effective_density_of_conduction_states_at_300_K_per_cm3": 1e+20, "distance_to_the_next_conduction_band_of_its_spin_eV": 0.19, "hole_mass_mₑ": 3.1, "hole_masses_by_direction_mₑ": {"along b": 1.1, "at 14° from a": 13, "at 14° from the normal to the ab plane": 30}, "hole_density_of_states_mass_mₑ": 8.1, "effective_density_of_valence_states_at_300_K_per_cm3": 5.8e+20, "distance_to_the_next_valence_band_of_its_spin_eV": 0.38}, "ground_state": {"method": "r²SCAN", "program": "dft", "energy_above_hull_meV_per_atom": 76, "magnetic_order": "antiferromagnetic"}, "notes_on_the_results": {"notes": ["The gap of these bands, 0.31 eV, is well under HSE06's, 1.28, but HSE06 can overstate the gaps of such compounds, so either may be the nearer.", "The real crystal may be a metal, without these band edges.", "The magnetic cell is twice as large as the crystal's primitive cell. That folds the bands, so the next band can be the same one, brought from another wavevector.", "The remaining notes are on the crystal's structure and ground state.", "The crystal's relaxation moved far from the starting structure.", "Without a U, the gap in r²SCAN of a compound with moments on an open d shell can be several times too narrow."]}, "run_times": {"this_property": ["r²SCAN single point with band energies, 6 runs (22 atoms, 96 k-points, spin-polarised): from 20 s (bands at 42 k-points) to 85 s (bands at 320 k-points) on 16 vCPUs, summing to 5.0 min.", "BoltzTraP2, band interpolation and Boltzmann transport (22 atoms, 10 bands, 538 irreducible k-points): 5 s on 4 vCPUs (AMD EPYC).", "Together these used 80 vCPU-minutes."]}}